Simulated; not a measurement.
{"material": "amorphous Si₅₂Ca₃₀Al₁₈ oxide", "family": "silicate glasses and oxynitrides", "design": {"base": "Si", "second": "Ca", "second_percent": 30, "third": "Al", "third_percent": 18, "fourth": null, "fourth_percent": 0, "nitrogen": 0}, "nominal_atomic_percent": {"Al": 6.9, "Ca": 11.49, "O": 61.69, "Si": 19.92}, "method": "One cell of this glass, which learned potentials quenched from the melt and DFT then relaxed. One cell's values scatter about the glass's. Springs kept the hot anions from pairing. So fast a quench leaves more disorder than a real glass has, and the composition may really crystallise or unmix. VASP then calculated the cells in r²SCAN+rVV10 at one k-point, without spin. A cell counts as relaxed if no force is over 0.15 eV/Å. A learned potential proposes how the ions follow a strain or a field, and directions in which it slides are pinned. That can leave one cell's modulus a fifth too high. The moduli are Voigt's averages, an upper bound. Neighbours are counted within 1.32 times the cation's usual distance to its three nearest anions, and their means are over the cations. The mean bond length averages each kind of bond's median. The formation energy is from the elements' crystals and molecules, whose runs had their own cutoff and k-meshes, with no correction. The electrons' responses are plain r²SCAN's. The spectrum is of independent electrons on a finer mesh, with the empty bands raised by HSE06's shift. Tauc's line is fitted where α is 30,000 to 200,000 per cm, and no gap is given where it ends well below the cells' lowest transitions. The index is at 633 nm, from ε∞ in a finite field, with that spectrum's dispersion.", "check_against_measurements": {"summary": "Against measurements on dense films and bulk glasses of oxides and oxynitrides, this method's mean error, and its root-mean-square error in a change, were: density 1% low and 5% (45 cases); Young's modulus 18% low and 21% (29 cases); index 1% high and 3% (34 cases); dielectric constant κ 3% low and 37% (76 cases); Tauc gap 13% low and 23% (31 cases, and 1 with no value). Over amorphous materials of all sorts, they were 1% high and 2% for 50 bond lengths, and 1% high and 13% for 53 coordination numbers. No formation energy or thermal conductivity was compared.", "properties": {"density": {"bar": "met", "least_change_taken_as_resolved": "12%"}, "Young's modulus": {"bar": "missed, with an error in a change of 21% (23% among films), against a bar of 11% and 64% for predicting no change", "least_change_taken_as_resolved": "26%"}, "refractive index": {"bar": "missed, with an error in a change of 4.1% among films, against a bar of 3.5% and 19% for predicting no change", "least_change_taken_as_resolved": "7%"}, "dielectric constant κ": {"bar": "missed, with an error in a change of 37% (45% among films), against a bar of 15% and 90% for predicting no change", "least_change_taken_as_resolved": "57%"}, "Tauc gap": {"bar": "missed, with an error in a change of 23%, against a bar of 9% and 39% for predicting no change", "least_change_taken_as_resolved": "26%"}, "mean bond length": {"bar": "missed, with an error in a change of 2.7% among films, against a bar of 2% and 22% for predicting no change", "least_change_taken_as_resolved": "4%"}, "mean coordination number": {"bar": "missed, with an error in a change of 13% (15% among films), against a bar of 10% and 69% for predicting no change", "least_change_taken_as_resolved": "17%"}}}, "atoms_in_the_cell": {"Al": 6, "Ca": 12, "O": 61, "Si": 20}, "density_g_per_cm3": 2.761, "youngs_modulus_gpa": 84.642, "mean_coordination": 4.816, "mean_bond_length_angstrom": 1.979, "formation_energy_ev_per_atom": -3.168, "bulk_modulus_gpa": 62.348, "shear_modulus_gpa": 33.226, "failures": [], "structure_from_the_learned_potential": {"cubic_cell_side_angstrom": 10.952, "positions_angstrom": {"Al": [[4.247, 2.503, 2.446], [2.21, 5.805, 9.329], [4.431, 0.876, 5.217], [9.12, 6.457, 5.89], [4.305, 1.061, 8.309], [7.609, 6.68, 2.848]], "Ca": [[1.466, 10.454, 8.651], [6.097, 5.488, 10.951], [8.959, 2.314, 0.541], [7.613, 4.081, 4.563], [4.667, 5.053, 6.823], [1.144, 4.775, 6.224], [1.133, 9.948, 5.258], [1.421, 2.114, 0.146], [5.831, 10.266, 2.943], [0.174, 2.563, 3.056], [8.636, 7.275, 9.473], [3.239, 9.218, 0.547]], "O": [[7.338, 9.405, 9.728], [9.104, 3.794, 8.974], [7.517, 1.529, 5.432], [9.618, 2.069, 7.131], [4.011, 6.8, 3.519], [2.882, 6.042, 5.708], [3.582, 10.712, 7.095], [5.19, 2.376, 9.256], [8.68, 5.474, 2.129], [10.442, 1.696, 9.767], [3.031, 3.642, 7.156], [7.985, 6.435, 4.575], [4.973, 8.367, 7.414], [10.893, 8.21, 9.489], [7.695, 8.418, 2.705], [6.1, 5.912, 2.385], [0.67, 3.296, 8.063], [3.67, 10.342, 2.422], [3.347, 8.662, 5.417], [10.055, 0.728, 4.913], [3.734, 6.317, 8.592], [6.896, 3.469, 0.134], [0.848, 0.651, 6.795], [4.114, 4.241, 2.543], [1.605, 7.799, 4.014], [10.095, 8.532, 3.784], [1.881, 6.733, 10.755], [2.766, 0.56, 4.634], [2.37, 4.095, 9.743], [1.458, 10.793, 0.122], [2.517, 1.88, 2.366], [8.197, 10.656, 3.563], [0.819, 8.69, 1.087], [5.053, 1.641, 3.756], [5.633, 9.428, 0.919], [0.93, 6.199, 8.136], [7.369, 7.319, 0.312], [0.881, 8.766, 7.094], [7.201, 5.59, 8.671], [5.499, 4.832, 4.742], [2.654, 1.595, 8.899], [2.993, 8.836, 9.241], [1.1, 10.589, 2.876], [7.003, 3.293, 7.291], [9.7, 9.863, 1.534], [4.878, 1.941, 0.928], [10.722, 1.141, 1.417], [0.388, 2.928, 5.239], [9.575, 7.371, 7.366], [5.254, 7.698, 10.001], [7.062, 0.985, 10.57], [0.197, 6.174, 2.584], [8.782, 4.877, 6.566], [10.648, 3.938, 1.214], [5.156, 10.717, 9.174], [10.231, 6.49, 0.228], [8.715, 2.391, 3.316], [10.709, 6.35, 5.135], [5.202, 1.625, 6.698], [5.339, 10.239, 5.306], [7.342, 0.597, 7.963]], "Si": [[0.335, 10.501, 1.33], [8.009, 4.43, 7.932], [0.129, 7.202, 3.812], [6.839, 1.717, 6.903], [10.194, 2.645, 8.541], [10.157, 5.432, 1.51], [2.279, 3.112, 8.439], [6.409, 8.532, 10.849], [6.731, 10.893, 9.35], [4.889, 5.402, 3.356], [5.921, 2.252, 10.696], [2.994, 7.247, 4.698], [10.824, 1.657, 6.077], [8.976, 9.352, 2.863], [0.172, 7.63, 7.907], [4.371, 9.48, 6.377], [0.522, 7.571, 10.939], [2.575, 0.354, 3.026], [8.606, 1.113, 4.272], [4.174, 7.89, 8.779]]}}, "structure_relaxed_by_dft": {"cubic_cell_side_angstrom": 10.945, "positions_angstrom": {"Al": [[4.229, 2.515, 2.443], [2.221, 5.792, 9.328], [4.435, 0.894, 5.206], [9.107, 6.451, 5.876], [4.299, 1.057, 8.31], [7.604, 6.678, 2.819]], "Ca": [[1.471, 10.438, 8.637], [6.085, 5.476, 10.915], [8.951, 2.298, 0.573], [7.603, 4.097, 4.492], [4.673, 5.034, 6.814], [1.153, 4.767, 6.215], [1.133, 9.941, 5.253], [1.42, 2.117, 0.148], [5.823, 10.236, 2.955], [0.182, 2.572, 3.056], [8.639, 7.267, 9.473], [3.262, 9.277, 0.521]], "O": [[7.339, 9.399, 9.734], [9.105, 3.823, 8.961], [7.51, 1.529, 5.428], [9.61, 2.064, 7.139], [4.026, 6.822, 3.512], [2.888, 6.035, 5.698], [3.572, 10.703, 7.114], [5.189, 2.372, 9.251], [8.679, 5.459, 2.125], [10.424, 1.71, 9.78], [3.029, 3.63, 7.144], [7.987, 6.446, 4.548], [4.97, 8.357, 7.408], [10.898, 8.203, 9.478], [7.679, 8.418, 2.686], [6.1, 5.889, 2.373], [0.671, 3.295, 8.061], [3.668, 10.342, 2.428], [3.344, 8.666, 5.416], [10.044, 0.728, 4.914], [3.752, 6.29, 8.595], [6.896, 3.467, 0.156], [0.847, 0.643, 6.793], [4.076, 4.251, 2.553], [1.604, 7.794, 4.011], [10.087, 8.53, 3.775], [1.882, 6.71, 10.758], [2.768, 0.565, 4.643], [2.379, 4.083, 9.739], [1.461, 10.794, 0.117], [2.506, 1.881, 2.373], [8.187, 10.65, 3.557], [0.818, 8.691, 1.084], [5.05, 1.655, 3.745], [5.635, 9.423, 0.926], [0.947, 6.189, 8.13], [7.367, 7.298, 0.321], [0.889, 8.753, 7.078], [7.181, 5.595, 8.666], [5.493, 4.838, 4.735], [2.651, 1.587, 8.897], [2.978, 8.801, 9.229], [1.1, 10.574, 2.88], [6.992, 3.279, 7.314], [9.689, 9.859, 1.521], [4.85, 1.957, 0.92], [10.724, 1.139, 1.434], [0.384, 2.925, 5.24], [9.576, 7.347, 7.362], [5.257, 7.696, 9.997], [7.053, 0.986, 10.576], [0.202, 6.171, 2.577], [8.745, 4.872, 6.539], [10.652, 3.93, 1.204], [5.141, 10.708, 9.193], [10.225, 6.49, 0.224], [8.709, 2.386, 3.298], [10.702, 6.334, 5.129], [5.193, 1.621, 6.699], [5.334, 10.246, 5.315], [7.329, 0.584, 7.962]], "Si": [[0.338, 10.487, 1.331], [7.994, 4.435, 7.92], [0.127, 7.197, 3.81], [6.833, 1.714, 6.902], [10.184, 2.657, 8.546], [10.156, 5.425, 1.503], [2.28, 3.102, 8.432], [6.413, 8.52, 10.853], [6.722, 10.882, 9.356], [4.879, 5.407, 3.349], [5.914, 2.257, 10.696], [2.997, 7.252, 4.694], [10.813, 1.652, 6.081], [8.965, 9.348, 2.852], [0.181, 7.617, 7.896], [4.362, 9.481, 6.383], [0.534, 7.566, 10.93], [2.569, 0.357, 3.035], [8.596, 1.113, 4.268], [4.178, 7.869, 8.773]]}}, "run_times": ["melt and quench on the learned potential PET-MAD-S 1.6 (with VASP's single points, to correct its pressure), 6 runs (99 to 102 atoms): 4,414 to 6,978 s each on 4 vCPUs (AMD EPYC, Intel Xeon).", "r²SCAN+rVV10 relaxation in VASP, 6 runs (99 to 102 atoms): 328 to 1,192 s each on 16 vCPUs (AMD EPYC, Intel Xeon).", "r²SCAN response to a field in VASP, 4 runs (99 to 102 atoms): 931 to 1,801 s each on 16 vCPUs (AMD EPYC, Intel Xeon).", "r²SCAN+rVV10 force constants in VASP, 4 runs (99 to 102 atoms): 533 to 1,017 s each on 16 vCPUs (AMD EPYC).", "r²SCAN+rVV10 elastic constants in VASP, 6 runs (99 to 102 atoms): 750 to 1,429 s each on 16 vCPUs (AMD EPYC, Intel Xeon).", "HSE06 levels in VASP, 4 runs (99 to 102 atoms): 139 to 225 s each on 16 vCPUs (AMD EPYC, Intel Xeon).", "r²SCAN optical spectrum in VASP, 4 runs (99 to 102 atoms): 500 to 908 s each on 16 vCPUs (AMD EPYC, Intel Xeon)."]}